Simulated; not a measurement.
{"formula": "Cs2CuAuCl6", "space_group": "I4/mmm", "property": "effective masses", "method": {"name": "r²SCAN+rVV10 without spin–orbit coupling or phonons, as the bare bands' conductivity masses, averaged over each edge's carriers at 300 K", "program": "The DFT code and BoltzTraP2 26.3.1", "known_error": "We have no test on the edges of a gap that may lie between d levels, whose masses depend strongly on the functional."}, "notes": ["A carrier's mass is the harmonic mean over directions.", "The distance to the next band is the least at one k-point, among the states within 0.1 eV of the edge.", "Spin–orbit coupling on its heavy atoms can change the masses markedly.", "Values are capped at 50 mₑ. A heavier mass is only rough, and the interpolation's noise can make it far too light.", "Coordinates of k are in the reciprocal axes of the conventional cell.", "The remaining notes are on the crystal's structure and ground state.", "r²SCAN+rVV10 puts Cu's and Ag's filled d levels too high, so such a compound's gap is typically 1 to 2 eV too narrow, and can close."], "caution": "Some of these results are doubtful; see the notes after them.", "structure": {"cell": {"a": 7.111, "c": 10.666}, "sites": [["Cs", "4d", 0, 0.5, 0.25], ["Cu", "2a", 0, 0, 0], ["Au", "2b", 0, 0, 0.5], ["Cl", "4e", 0, 0, 0.2037], ["Cl", "8h", 0.2654, 0.2654, 0]], "relaxed_in": "r²SCAN+rVV10", "starting_structure": "a calculated one from the Open Quantum Materials Database"}, "values": {"electron_mass_mₑ": 0.33, "electron_masses_by_direction_mₑ": {"in the ab plane": 0.22, "along c": "over 50"}, "electron_density_of_states_mass_mₑ": 2.2, "effective_density_of_conduction_states_at_300_K_per_cm3": 8.3e+19, "conduction_bottom_at": "near k = (0.5, 0, 0)", "distance_to_the_next_conduction_band_eV": 3.32, "hole_mass_mₑ": 0.37, "hole_masses_by_direction_mₑ": {"in the ab plane": 0.28, "along c": 1.0}, "hole_density_of_states_mass_mₑ": 1.3, "effective_density_of_valence_states_at_300_K_per_cm3": 3.6e+19, "valence_top_at": "near k = (0.39, 0, 0)", "distance_to_the_next_valence_band_eV": 0.81}, "ground_state": {"method": "r²SCAN+rVV10", "program": "dft", "energy_above_hull_meV_per_atom": 0, "magnetic_order": "none"}, "notes_on_the_results": {"notes": ["Electrons, whose edge lies at a point near k = (0.5, 0, 0): 0.22 mₑ in the ab plane and 330 along c, with a harmonic mean of 0.33. Their density-of-states mass, with all bands and valleys, is 2.21 mₑ. At the edge's own wavevector, the next band lies 3.70 eV higher. Among the states within 0.1 eV of the edge, that vertical distance falls to about 3.32 eV.", "The gap of these bands, 0.38 eV, is well under HSE06's with spin–orbit coupling, 0.88, but HSE06 can overstate the gaps of such compounds, so either may be the nearer."]}, "run_times": {"this_property": ["r²SCAN+rVV10 single point with band energies, 2 runs (10 atoms, 72 k-points): 11 s (bands at 27 k-points) and 11 s (bands at 2 k-points) on 4 vCPUs (Intel Xeon).", "r²SCAN+rVV10 single point with band energies, 5 runs (10 atoms, 72 k-points): from 10 s (bands at 139 k-points) to 19 s (bands at 320 k-points) on 16 vCPUs (Intel Xeon), summing to 73 s.", "BoltzTraP2, band interpolation and Boltzmann transport (10 atoms, 2 bands, 656 irreducible k-points): 10 s on 4 vCPUs (AMD EPYC).", "Together these used 22 vCPU-minutes."]}}